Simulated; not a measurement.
{"subject": "Diffusion of one Ir adatom on bare TaC(100)", "series": ["Adatoms on bare TaC(100), in which the adatom changes", "Ir adatoms on bare faces of compounds and semiconductors, in which the substrate changes"], "substrate": "The cell has Ta₃₆C₃₆ and one adatom, in 9.45 × 9.45 Å at 90°, and is 22.2 Å high. The slab was cut from the bulk crystal, with 4 atomic layers. The lowest 2 are held at the bulk's places. Its lattice constants are r²SCAN+rVV10's. The clean slab was relaxed in each semilocal method, also from one random shake, which found nothing lower by over 0.02 eV.", "method": {"r²SCAN+rVV10": "Plane-wave PAW in the DFT code, with a cutoff of 570 eV (the middle of a smooth one), 4 × 4 k-points shifted off Γ, Gaussian smearing of 0.15 eV extrapolated to zero, and a dipole correction. Sites and saddles were run without spin, unless a test of each found a lower magnetic state. Each site and saddle is converged to 0.03 eV/Å on DFT's own forces, and each saddle's DFT curvature along its path is negative or nearly zero, unless a doubt says otherwise. Forces had an SCF tolerance of 1e-6 eV an atom, which is looser than the default. Each energy had the default, and the program's search for lower electronic states.", "rev-vdW-DF2": "Converged in the same way in the same cell, with a cutoff of 420 eV. r²SCAN+rVV10's points didn't give its barriers, so it had a search of its own, from those paths.", "RPBE": "Converged in the same way in the same cell, with a cutoff of 420 eV. Its points began at r²SCAN+rVV10's, and it had no search of its own for other sites or paths.", "search": "The learned potential PET-MAD-S v1.6.0, corrected to this case's 11 r²SCAN+rVV10 points, proposed the structures. From 6 unlike places it found 1 site and traced 1 path between sites. Exchange with the surface's atoms isn't covered. Every energy here is DFT's, but which sites a saddle joins, and the stability of each point in other directions, rest on that corrected potential.", "left_out": "The energies have no zero-point or thermal part, and no spin–orbit coupling. The cell is neutral, and the surface has no defects but those named."}, "known_errors": ["Against 87 measured barriers on flat faces, mostly of metals, r²SCAN+rVV10's median error is 26% (0.08 eV), more often too high than too low, which misses our mark of 20%. Between cases that share an adatom or a substrate and differ by over 0.1 eV, it has the right order in 169 of 186 pairs, with a mean error of 47% of the mean difference. The measurements have errors too, and those of different laboratories sometimes differ severalfold. Only 9 of them aren't on metals (Ge(001), Si(001), TiO2(110), graphene), and there the median error is 31% (0.09 eV), or 26% in PBEsol.", "Against 26 measured adsorption energies of metal atoms, nearly all on metals, r²SCAN+rVV10's median error is 26% (0.53 eV; always guessing the measured median gives 15%), and it binds too strongly in 21. That misses our mark of 10%.", "A harder search from other starts, begun on another potential, was made for 19 random cases of this sort (4 slower ones, on the less symmetric faces above all, had not ended, and may do worse). It changed 1 of 18 barriers by over 0.03 eV (+0.12 eV), and 3 more had a value in only one of the searches. Rearranged structures are only met by chance, and it met one over 0.1 eV below the usual search's lowest in 4 of those cases. In one its lowest site was 0.1 eV (3%) lower.", "Thicker or wider slabs of this sort weren't tried with an adatom."], "meanings": "An adsorption energy is from the clean slab and the free atom, and is negative where the atom binds. A barrier for hopping is the highest saddle on the lowest route that was found from the adatom's lowest site to a copy of it, less that site's energy. A structure counts as rearranged, and not as a site, if an atom of the slab has left its place, or if the adatom lies over 2 Å below where it would touch the slab from above (by covalent radii).", "energies_eV": {"barrier for hopping, in the easiest direction": {"r²SCAN+rVV10": 0.565, "rev-vdW-DF2": 0.569, "RPBE": 0.601}, "adsorption energy": {"r²SCAN+rVV10": -5.673, "rev-vdW-DF2": -6.026, "RPBE": -5.004}}, "agreement_between_methods": ["The barrier for hopping spans 0.036 eV among these 3 methods, or 6% of their mean size.", "The adsorption energy spans 1.022 eV among these 3 methods, or 18% of their mean size.", "They agree on the sign of each energy that more than one of them gives."], "rates_per_second": {"about": "At 25, 100, 250 and 400 °C, for crossing one copy of that saddle from the site that its barrier counts from, by transition-state theory with no tunnelling or recrossing. Every method takes r²SCAN+rVV10's prefactors, which treat the adatom alone, on a held slab, as a quantum harmonic oscillator. The prefactors haven't been checked against measurements, and an error of 0.1 eV in a barrier changes a rate 49-fold at 25 °C and 5.6-fold at 400 °C.", "hopping, in the easiest direction": {"prefactor": "3.7e11, 3.7e11, 3.7e11, 3.7e11 (from vibrations of 1.0, 1.0 and 6.2 THz at the site, and 3.4 and 5.0 THz across the saddle)", "r²SCAN+rVV10": "1.0e2, 8.7e3, 1.3e6, 2.2e7", "rev-vdW-DF2": "9.0e1, 7.7e3, 1.2e6, 2.0e7", "RPBE": "2.6e1, 2.8e3, 6.0e5, 1.2e7", "fastest_over_slowest": "4.1, 3.1, 2.2, 1.9"}}, "routes_in_r²SCAN+rVV10": {"barrier for hopping, in the easiest direction": "Routes of this height span the whole plane. On the corrected potential one of them has 1 move, of 3.1 Å, and advances by (-3.1, 0.0) Å."}, "sites_and_saddles_in_r²SCAN+rVV10": {"lowest site": {"nearest_neighbours_A": "1 C at 1.88, 1 Ta at 2.77, 1 Ta at 2.79, 1 Ta at 3.01, 1 Ta at 3.03", "height_over_the_clean_slab's_outermost_atom_A": 1.67, "most_displaced_atom_of_the_slab": "C, by 0.19 Å", "adatom's_Bader_charge_e": -0.64, "adatom's_Hirshfeld_moment_muB": 0.0, "change_in_the_work_function_eV": 0.06, "atoms_around_the_adatom_A": "Ir 0.00 0.00 0.00; C -0.02 -0.21 -1.86; Ta 1.60 1.42 -1.76; Ta -1.63 1.42 -1.77; Ta 1.60 -1.81 -1.80; Ta -1.63 -1.81 -1.80; C -0.01 2.97 -1.69; C 3.14 -0.19 -1.68; C -3.17 -0.19 -1.68; C -0.01 -3.35 -1.67; Ta -0.01 -0.19 -3.92"}, "saddle of the hop": {"energy_over_the_lowest_site_eV": 0.565, "nearest_neighbours_A": "1 C at 2.17, 1 C at 2.20, 2 Ta at 2.47", "height_over_the_clean_slab's_outermost_atom_A": 1.6, "most_displaced_atom_of_the_slab": "Ta, by 0.17 Å", "adatom's_Bader_charge_e": -0.4, "adatom's_Hirshfeld_moment_muB": 0.0, "change_in_the_work_function_eV": 0.08, "adatom's_rough_share_of_the_motion_along_the_path": 0.97, "atoms_around_the_adatom_A": "Ir 0.00 0.00 0.00; C 0.00 1.57 -1.50; C 0.00 -1.61 -1.49; Ta -1.74 -0.03 -1.75; Ta 1.74 -0.03 -1.75; C -3.17 1.56 -1.62; C 3.17 1.56 -1.62; C -3.17 -1.61 -1.62; C 3.17 -1.61 -1.62; Ta -1.57 3.14 -1.77; Ta 1.57 3.14 -1.77; Ta -1.57 -3.19 -1.77; Ta 1.57 -3.19 -1.77; Ta 0.00 1.53 -3.86; C -1.59 -0.03 -3.85; C 1.59 -0.03 -3.85; Ta 0.00 -1.58 -3.87"}}, "in_the_other_searches": {"rev-vdW-DF2": {"lowest site": {"nearest_neighbours_A": "1 C at 1.88, 3 Ta at 2.90, 1 Ta at 2.91", "size_of_the_adatom's_moment_muB": 0.0}, "saddle of the easiest hop": {"nearest_neighbours_A": "1 C at 2.19, 1 C at 2.22, 2 Ta at 2.48", "size_of_the_adatom's_moment_muB": 0.0}}}, "clean_surface": {"work_function_eV": {"r²SCAN+rVV10": 3.59, "rev-vdW-DF2": 3.88, "RPBE": 3.41}, "top_layer's_d_band_centre_from_the_Fermi_level_eV": {"r²SCAN+rVV10": {"Ta": 0.7}}}, "free_atom": {"moment_muB": {"r²SCAN+rVV10": 3.0, "rev-vdW-DF2": 3.0, "RPBE": 3.0}}, "run_times": ["r²SCAN+rVV10 relaxation of a clean slab (72 atoms): 499 s on 16 vCPUs (AMD EPYC).", "search for sites and paths on the learned potential PET-MAD-S v1.6.0 (73 atoms): 106 s on 8 vCPUs (AMD EPYC).", "r²SCAN+rVV10 single points that steer the search in the DFT code, 3 runs (73 atoms): 78 to 877 s each on 16 vCPUs (AMD EPYC, Intel Xeon).", "search for sites and paths on the learned potential PET-MAD-S v1.6.0, corrected to the DFT points so far, 5 runs (73 atoms): 91 to 190 s each on 8 vCPUs (AMD EPYC, Intel Xeon).", "r²SCAN+rVV10 points that settle a minimum, and its search for lower states, in the DFT code (73 atoms): 1,093 s on 16 vCPUs (Intel Xeon).", "r²SCAN+rVV10 points that settle a saddle, and its search for lower states, in the DFT code (73 atoms): 1,510 s on 16 vCPUs (Intel Xeon).", "r²SCAN+rVV10 single point of a clean slab, with the search for lower states, in the DFT code (72 atoms): 703 s on 16 vCPUs (AMD EPYC).", "r²SCAN+rVV10 states of a free atom in the DFT code (1 atoms): 242 s on 8 vCPUs (AMD EPYC).", "r²SCAN+rVV10 single points for the adatom's vibrations in the DFT code, 2 runs (73 atoms): 514 to 907 s each on 16 vCPUs (AMD EPYC, Intel Xeon).", "rev-vdW-DF2 relaxation of a clean slab, 2 runs (72 atoms): 44 to 298 s each on 16 vCPUs (AMD EPYC).", "rev-vdW-DF2 single point of a clean slab, with the search for lower states, in the DFT code (72 atoms): 289 s on 16 vCPUs (AMD EPYC).", "rev-vdW-DF2 states of a free atom in the DFT code (1 atoms): 164 s on 8 vCPUs (AMD EPYC).", "rev-vdW-DF2 points that settle a minimum, and its search for lower states, in the DFT code (73 atoms): 450 s on 16 vCPUs (AMD EPYC).", "rev-vdW-DF2 points that settle a saddle, and its search for lower states, in the DFT code, 2 runs (73 atoms): 585 to 793 s each on 16 vCPUs (Intel Xeon, Intel Xeon 6975P-C).", "rev-vdW-DF2 single points that steer the search in the DFT code (73 atoms): 87 s on 16 vCPUs (AMD EPYC 9755).", "RPBE relaxation of a clean slab, 2 runs (72 atoms): 25 to 300 s each on 16 vCPUs (AMD EPYC).", "RPBE single point of a clean slab, with the search for lower states, in the DFT code (72 atoms): 260 s on 16 vCPUs (AMD EPYC).", "RPBE states of a free atom in the DFT code (1 atoms): 49 s on 8 vCPUs (AMD EPYC).", "RPBE points that settle a minimum, and its search for lower states, in the DFT code (73 atoms): 747 s on 16 vCPUs (Intel Xeon).", "RPBE points that settle a saddle, and its search for lower states, in the DFT code (73 atoms): 800 s on 16 vCPUs (Intel Xeon)."]}